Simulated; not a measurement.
{"formula": "Fe2Co5Pt5", "space_group": "C2/m", "property": "magnetic ground state among collinear orders", "method": {"name": "r²SCAN", "program": "dft", "known_error": "On metals of V to Ni other than oxides and halides in our tests, it told rightly whether a magnet has a net moment or is an antiferromagnet in 82 of 96, made strong magnets' net moments 14% too large on average, and gave moments to 13 of 22 that have no magnetic order. Its competing phases and elements may have used any of our builds. Put on one zero, their energies agreed within 0.13 meV per atom in nine of ten, but about one magnetic run in fifty ended in another state."}, "notes": ["The moments are spins alone, and a site's is that within a sphere whose radius is about 0.4 of its atom's shortest bond.", "A label such as Co1 counts that element's sites, in the structure's order.", "The values with spin–orbit coupling rest on a further run, with no atom moved and the spins started along c. All the others leave it out.", "Moments that are too large can reverse the polarisation's sign, as they do in iron.", "r²SCAN puts the magnetic metals Cr, Fe and Co too low in energy beside many of their compounds, so one that has been made can seem unstable, most of all where that element is among its competing phases.", "In our tests r²SCAN made most magnetic metals' net moments too large, a few by over half. A weak moment can be several times too large, and even a large one may not be real."], "caution": "Some of these results are doubtful; see the notes after them.", "values": {"magnetic_order": "ferromagnetic", "kind_of_order_is_decided_in_this_method": true, "net_moment_μB_per_formula_unit": 18.22, "magnetisation_T": 1.34, "site_moments_μB": {"Fe": 3.26, "Co1": 2.12, "Co2": 2.16, "Co3": 2.07, "Pt1": 0.39, "Pt2": 0.37, "Pt3": 0.42}, "spin_polarisation_at_fermi_level_percent": -60, "with_spin_orbit": {"sizes_of_spin_moments_μB": {"Fe": 3.24, "Co": 2.1, "Pt": 0.38}, "net_spin_moment_μB_per_formula_unit": 18.07}, "without_it_on_the_same_k_points": {"sizes_of_spin_moments_μB": {"Fe": 3.26, "Co": 2.11, "Pt": 0.39}, "net_spin_moment_μB_per_formula_unit": 18.19}, "list_of_orders": [{"order": "parallel spins", "energy_meV_per_magnetic_atom": 0}, {"order": "spins opposed in none of the Co2–Co3 pairs at 2.44 Å, none of the Co2–Co2 pairs at 2.48 Å, none of the Co1–Fe pairs at 2.67 Å and all of the Co2–Fe pairs at 3.13 Å", "energy_meV_per_magnetic_atom": 60}, {"order": "spins opposed in none of the Co2–Co3 pairs at 2.44 Å, none of the Co2–Co2 pairs at 2.48 Å, all of the Co1–Fe pairs at 2.67 Å and none of the Co2–Fe pairs at 3.13 Å", "energy_meV_per_magnetic_atom": 72}, {"order": "spins opposed in all of the Co2–Co3 pairs at 2.44 Å, none of the Co2–Co2 pairs at 2.48 Å, none of the Co1–Fe pairs at 2.67 Å and none of the Co2–Fe pairs at 3.13 Å", "energy_meV_per_magnetic_atom": 148}, {"order": "Co opposed to Fe (spins opposed in none of the Co2–Co3 pairs at 2.44 Å, none of the Co2–Co2 pairs at 2.48 Å, all of the Co1–Fe pairs at 2.67 Å and all of the Co2–Fe pairs at 3.13 Å)", "energy_meV_per_magnetic_atom": 228}]}, "structure": {"cell": {"a": 13.315, "b": 2.747, "c": 9.444, "beta": 113.82}, "sites": [["Fe", "4i", 0.0521, 0, 0.7552], ["Co", "2a", 0, 0, 0], ["Co", "4i", 0.1793, 0, 0.5205], ["Co", "4i", 0.2963, 0, 0.2545], ["Pt", "2d", 0, 0.5, 0.5], ["Pt", "4i", 0.3373, 0, -0.0036], ["Pt", "4i", 0.3791, 0, 0.737]], "relaxed_in": "r²SCAN", "starting_structure": "a calculated one from the Alexandria database"}, "ground_state": {"method": "r²SCAN", "program": "dft", "energy_above_hull_meV_per_atom": 80}, "notes_on_the_results": {"notes": ["By their coarse meshes of k-points, the list's energies can be several meV off.", "The polarisation is averaged over about 0.1 eV, and is negative since it favours the minority spin.", "This is the lowest state found from 39 collinear starts. The list's distances and energies, per Fe or Co atom, are from rougher runs with fewer k-points, on the structure relaxed from parallel spins. With the two compared states relaxed and with the full k-points, the best other state lies 51 meV per Fe or Co atom higher. The list leaves out further states, from +79 up."]}}